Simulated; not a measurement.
{"film": "amorphous In–Ga–Zn oxide (In:Ga:Zn = 1:2:1)", "defect": "one added H", "method": "Plane-wave PAW DFT in VASP 6.6.1, with the potentials In_d, Ga_d_GW, Zn, O and H, at 450 eV, in a periodic amorphous cell of about 72 metal atoms, made self-consistent at the one k-point (¼, ¼, ¼). Each run begins with a rough one in PBEsol, which in a charged cell gives a BRMIX warning, as it starts from neutral atoms. Every run is a single point at a structure that r²SCAN relaxed in our DFT code, in a cell that a learned potential had quenched. A defect's structure is a minimum from a search about one site. It needn't be the lowest there, nor its charge the stable one. The cell has one defect for about 100 O, and a uniform background cancels any charge. Its O are matched to the perfect film's by the least movement, which also names any vacant site, and a distance from the defect is from the nearest of that site and its H. r²SCAN and LAK are meta-GGAs, and HSE06 is a screened hybrid. A shift is a core electron's binding energy, as XPS sees it, less its element's mean in the perfect cell. An initial-state shift has no hole, and is that of the depth of r²SCAN's 1s level, for the metals too. A shift with the hole comes from the cost in total energy of taking an electron from one atom's O 1s, In 3d, Ga 2p or Zn 2p shell and out of the cell, while the valence electrons relax, without spin, and the atoms and the other core electrons are held. That cost less the 1s level's depth is set against its mean over eight O, or two atoms of that metal, drawn at random from the perfect cell, and the difference is added to the initial-state shift. A defect's cell is aligned with the perfect one on the levels of the half of the atoms that lie furthest from the defect. The atoms described are any hydroxyl's O, the nearest metal to any H on metal and, where electrons are trapped, the nearby metal or pair of metals whose spheres gain most s electrons in r²SCAN. Beside an H, those must also match the metals that hold the electrons in our DFT code. If that leaves no O or no metal, the most changed one is added, which is that within 4 Å whose 1s level the defect moves most, up or down. In, Ga and Zn count as bonded to O within 2.65, 2.35 and 2.5 Å, and to H within 2.45, 2.2 and 2.25, and H to O within 1.3.", "film's_making": "The film is modelled by 8 cubic, periodic and stoichiometric cells of 171 atoms, with no surface and no hydrogen of their own. A learned potential cooled each from a melt, at 10 K/ps from 1,900 to 700 K, at no pressure. r²SCAN relaxed the cells to zero pressure, though a cube keeps a shear stress of about 1 GPa, and aged them: it put a vacancy (neutral, and +2) or a proton at each O, or a hydride beside each metal atom, relaxed, undid that and relaxed again, and kept any form that was over 0.04 eV lower with no O–O or metal–metal bond. A wider search can still find lower ones. A sputtered or ALD film isn't made so, and its structure may differ.", "known_errors": "An initial-state shift can have the wrong sign beside a defect: in our first 450 or so defects, r²SCAN's hole added 0.4 to 1.0 eV at a hydroxyl, and took 0.3 to 1.0 eV from a metal with trapped electrons, 0.2 ± 0.1 from a hydride's metal and 0.1 ± 0.2 from an O beside a vacancy. Beside a charged defect that was alone, with no free carriers, the shifts would be roughly 0.2 eV higher for each positive charge and lower for each negative one, which can be 100% of them, and that isn't added. The few drawn atoms leave the zero of the shifts with a hole unsure by about 0.04 eV, or 8% of a shift of 0.5 eV. In five defects' cells, a cutoff of 600 eV or four k-points moved r²SCAN's shifts by at most 0.01 eV, or 2% of their mean size. Between gases, such shifts were within about 5% of those of PySCF with all electrons, though each metal had only two or three gases. No larger cell was tried, and no second code has repeated a film.", "lab_check": "Against hydroxyls' measured O 1s shifts in eight crystalline hydroxides and oxyhydroxides, r²SCAN's were 14% (0.16 eV) off on average, mostly too small, which passes our bar of 25%. LAK's and HSE06's were 12% off. In amorphous InGaZnO₄, ZnGa₂O₄ and ZnAl₂O₄, seven separations of O 1s from a metal's line, less the same in that metal's own oxide, were 92% (0.23 eV) off in r²SCAN, which misses that bar, though the sources themselves scatter by 0.1 to 0.3 eV. The shifts of metal–metal bonds in GaSe and InSe had the right sign and were 33% too small, but are too few for a test. No shift at a vacancy or a hydride was checked.", "series": "XPS shifts: added H atoms in amorphous In–Ga–Zn oxide (In:Ga:Zn = 1:2:1)", "cell": {"name": "cell 3, site 125", "atoms_with_no_defect": "In18 Ga36 Zn18 O99", "side_Å": 12.83, "film's_density_g/cm³": 5.66}, "charge": "−1", "hydrogen_is": "a hydroxyl", "atoms_within_4_Å_of_the_defect_or_described_below,_by_their_numbers_in_this_cell,_xyz_in_Å": "H 171: 0.00 0.00 0.00; O 149: -0.78 0.14 0.62; O 74: 1.29 0.15 -0.79; Zn 64: -0.14 -0.10 2.44; Ga 28: -2.41 -0.67 0.31; Zn 57: 0.49 0.71 -2.44; Ga 31: 2.04 1.74 -0.15; O 78: 1.18 -1.50 1.91; Zn 70: 2.39 -1.33 0.03; O 140: -0.96 2.14 -1.90; O 154: -2.03 -2.17 -0.87; O 125: 0.80 3.00 0.38; O 96: -1.07 -0.37 -3.07; Ga 40: -0.78 3.29 -0.42; Ga 32: -1.14 -2.10 -2.45; O 79: 2.66 1.52 1.55; O 117: -3.48 0.40 -0.72; O 158: 0.53 -2.92 -2.24; O 119: -2.74 -2.10 1.49; O 144: 0.31 1.52 3.44; In 11: -2.79 0.92 -2.61; Zn 55: 1.33 2.90 2.31; O 90: -2.24 3.23 0.65; Zn 58: 0.60 -3.26 2.20; Ga 47: -2.88 1.50 2.31", "about_this_form": ["A wider search in r²SCAN has since found a lower form at this site and charge.", "In r²SCAN this form's highest filled level lies over the conduction edge or within 0.3 eV of it, so in a larger cell the band may take its electrons.", "Its H is bonded as at charge +1, and metals nearby trap the two further electrons. Except in Ga-rich films with no In, such forms nearly always lie over their site's form at +1 in HSE06, even with the Fermi level at the conduction edge."], "atoms": [{"line": "O 1s of atom 149", "is": "a hydroxyl's O", "neighbours_(and_how_many_O_each_metal_has)": "Ga at 1.85 Å (4 O), Zn at 1.95 Å (4 O); H at 1.008 Å", "from_the_defect_Å": 1.01, "in_the_perfect_film": "Ga at 1.85 Å (5 O), Ga at 1.86 Å (4 O), Zn at 1.96 Å (4 O)", "moved_from_there_Å": 1.36, "initial-state_shift_in_r²SCAN_eV": -0.1, "of_which_the_change_from_the_perfect_film_eV": -0.28, "shift_with_the_hole_eV": {"r²SCAN": 0.38, "LAK": 0.43, "HSE06": 0.32}}, {"line": "Ga 2p of atom 47", "is": "a metal with a share of the trapped electrons", "neighbours": "O at 2.02, 2.06 and 2.12 Å; nearest metal Ga at 2.85 Å", "from_the_defect_Å": 3.99, "in_the_perfect_film": "O at 1.85, 1.90, 1.91, 2.06 and 2.09 Å; nearest metal Ga at 2.87 Å", "moved_from_there_Å": 0.36, "s_electrons_gained_in_r²SCAN": 0.29, "initial-state_shift_in_r²SCAN_eV": -0.32, "of_which_the_change_from_the_perfect_film_eV": -0.75, "shift_with_the_hole_eV": {"r²SCAN": -1.01, "LAK": -1.0, "HSE06": -1.16}}], "other_atoms_within_4_Å": {"columns": "the atom (and its neighbours), its distance from the defect in Å, its initial-state shift in r²SCAN, and the change in that from the perfect film, in eV", "rows": ["O 74 (GaZn2) 1.53 0.00 0.24", "Zn 64 (4 O) 2.45 -0.13 -0.06", "Ga 28 (4 O) 2.52 -0.09 -0.29", "Zn 57 (4 O) 2.58 0.54 0.10", "Ga 31 (4 O) 2.69 -0.25 0.15", "O 78 (Zn4) 2.70 -0.08 -0.19", "Zn 70 (5 O) 2.73 -0.08 0.04", "O 140 (InGa2Zn) 3.02 0.62 0.01", "O 154 (Ga3) 3.09 -0.09 -0.28", "O 125 (Ga2Zn) 3.13 0.02 0.00", "O 96 (In2GaZn) 3.27 0.32 0.01", "Ga 40 (4 O) 3.41 0.04 -0.14", "Ga 32 (4 O) 3.42 0.08 -0.02", "O 79 (Ga2Zn) 3.43 -0.39 0.07", "O 117 (InGaZn) 3.58 -0.30 -0.12", "O 158 (Ga3) 3.72 0.78 0.10", "O 119 (Ga3) 3.76 0.26 -0.07", "O 144 (InGaZn2) 3.77 0.07 -0.03", "In 11 (6 O) 3.93 0.22 -0.01", "Zn 55 (5 O) 3.94 -0.34 0.01", "O 90 (Ga2Zn, was Ga3Zn) 3.98 0.10 -0.47", "Zn 58 (3 O) 3.98 0.70 -0.04"]}, "initial-state_shifts_in_r²SCAN_of_the_cell's_98_O_other_than_a_hydroxyl's": {"mean_change_from_the_perfect_film_of_the_12_within_4_Å_eV": -0.06, "greatest_eV": {"here": 0.9, "at_the_same_sites_in_the_perfect_film": 0.86}, "number_over_+0.8_eV": {"here": 1, "at_the_same_sites_in_the_perfect_film": 1}}, "rough_addition_to_the_shifts_beside_the_defect_if_it_were_alone,_with_no_background_or_free_carriers,_as_a_point_charge_in_the_film's_calculated_static_permittivity_eV": -0.22, "mean_seconds_for_one_hole_on_16_vCPUs,_with_the_last_two_starting_from_r²SCAN's_orbitals": {"the start in PBEsol": 290, "r²SCAN": 562, "LAK": 560, "HSE06": 3166}, "run_times": ["r²SCAN ground state, with core levels and field gradients, in VASP, 2 runs (171 to 172 atoms): 639 to 829 s each on 16 vCPUs (AMD EPYC, Intel Xeon).", "single points with a core hole in r²SCAN, then LAK, then HSE06, in VASP, 2 runs (172 atoms): 4,497 to 4,666 s each on 16 vCPUs (AMD EPYC).", "LAK ground state, with core levels and field gradients, in VASP (172 atoms): 745 s on 16 vCPUs (Intel Xeon).", "HSE06 ground state, with core levels and field gradients, in VASP (172 atoms): 2,900 s on 16 vCPUs (Intel Xeon)."]}